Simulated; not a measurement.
{"formula": "MgGaBi", "space_group": "F-43m", "property": "effective masses", "method": {"name": "r²SCAN+rVV10 without spin–orbit coupling or phonons, as the bare bands' conductivity masses, averaged over each edge's carriers at 300 K", "program": "The DFT code and BoltzTraP2 26.3.1", "known_error": "In our tests on two lead chalcogenides, of whose gaps spin–orbit coupling takes much, masses without it were about four times the measured ones or more."}, "notes": ["The distance to the next band is the least at one k-point, among the states within 0.1 eV of the edge.", "Coordinates of k are in the reciprocal axes of the conventional cell.", "The remaining notes are on the crystal's structure and ground state.", "Without spin–orbit coupling, the gap in r²SCAN+rVV10 of a compound of Pb, Bi or Po can be far wider than the real one, as it is in PbTe and Bi₂Te₃.", "With spin–orbit coupling a gap in r²SCAN+rVV10 is usually too narrow, so it needn't be nearer the real one than the gap without."], "caution": "Some of these results are doubtful; see the notes after them.", "structure": {"cell": {"a": 6.81}, "sites": [["Mg", "4a", 0, 0, 0], ["Ga", "4c", 0.25, 0.25, 0.25], ["Bi", "4d", 0.75, 0.75, 0.75]], "relaxed_in": "r²SCAN+rVV10", "starting_structure": "a calculated one from the Alexandria database"}, "values": {"electron_mass_mₑ": 0.15, "electron_density_of_states_mass_mₑ": 2.5, "effective_density_of_conduction_states_at_300_K_per_cm3": 9.7e+19, "conduction_bottom_at": "near k = (0.57, 0.5, 0.42)", "distance_to_the_next_conduction_band_eV": 0.33, "hole_mass_mₑ": 0.099, "hole_density_of_states_mass_mₑ": 0.61, "effective_density_of_valence_states_at_300_K_per_cm3": 1.2e+19, "valence_top_at": "near k = (0.36, 0.36, 0)", "distance_to_the_next_valence_band_eV": 0.57}, "ground_state": {"method": "r²SCAN+rVV10", "program": "dft", "energy_above_hull_meV_per_atom": 155, "magnetic_order": "none"}, "notes_on_the_results": {"notes": ["Spin–orbit coupling, which is left out, takes much of HSE06's gap, so the real masses may be far from these, and even several times lighter.", "With spin–orbit coupling HSE06 leaves little or no gap, so the real crystal may be a semimetal without these band edges.", "The interpolation failed our checks on a uniform k-mesh of 729 points, so these masses are from one of 1,728, with any finer points near the band edges."]}, "run_times": {"this_property": ["r²SCAN+rVV10 single point with band energies, 12 runs (3 atoms, 7×7×7 k-mesh): from 3 s (bands at 35 k-points) to 15 s (bands at 320 k-points) on 4 vCPUs, summing to 1.7 min.", "r²SCAN+rVV10 single point with band energies, 2 runs (3 atoms, 7×7×7 k-mesh): 8 s (bands at 739 k-points) and 8 s (bands at 759 k-points) on 16 vCPUs (Intel Xeon).", "BoltzTraP2, band interpolation and Boltzmann transport (3 atoms, 4 bands, 653 irreducible k-points): 29 s on 4 vCPUs (Intel Xeon).", "BoltzTraP2, band interpolation and Boltzmann transport (3 atoms, 4 bands, 1,788 irreducible k-points): 3.0 min on 32 vCPUs (Intel Xeon).", "Together these used 1.8 vCPU-hours."]}}